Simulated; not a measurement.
{"formula": "TlC3H2Se", "space_group": "P-1", "property": "elastic stiffness", "method": {"name": "r²SCAN, from the stresses under strains of about 1% with the atoms relaxed, at 0 K", "program": "dft", "known_error": "In our tests of r²SCAN on semiconductors and insulators without moments, the bulk modulus was typically 6% from the measured one (167 crystals), and the shear modulus 4%, mostly too high (57)."}, "notes": ["The constants are the independent ones, in Voigt's notation, with x along a and y in the plane of a and b.", "The first three moduli are a polycrystal's, as Hill's means of Reuss's and Voigt's bounds, and they give the sound speeds and the Debye temperature. The hydrostatic bulk modulus is a single crystal's, in the limit of zero pressure. The minimum conductivity is Cahill's estimate of what vibrations alone would carry in the same solid fully disordered, at high temperature, and isn't the crystal's.", "Cahill's estimate counts every atom, as if the stiff vibrations within a molecule carried heat like the rest, so it may be far too high.", "An elastically stable crystal can still have unstable vibrations.", "The values leave out spin–orbit coupling.", "The remaining notes are on the crystal's structure and ground state.", "The gap in r²SCAN is typically 20 to 30% too narrow, by our tests.", "With spin–orbit coupling a gap in r²SCAN is usually too narrow, so it needn't be nearer the real one than the gap without."], "caution": "Some of these results are doubtful; see the notes after them.", "structure": {"cell": {"a": 6.749, "b": 7.004, "c": 9.885, "alpha": 71.04, "beta": 86.13, "gamma": 88.98}, "sites": [["Tl", "2i", 0.0511, 0.1006, 0.1414], ["Tl", "2i", 0.4837, 0.4019, 0.852], ["C", "2i", 0.0201, 0.519, 0.3531], ["C", "2i", 0.1164, 0.3635, 0.5962], ["C", "2i", 0.1361, 0.3817, 0.4516], ["C", "2i", 0.3615, 0.8668, 0.5905], ["C", "2i", 0.3793, 0.8878, 0.4453], ["C", "2i", 0.4819, 0.9782, 0.6476], ["H", "2i", 0.2088, 0.2561, 0.67], ["H", "2i", 0.2518, 0.7623, 0.6594], ["H", "2i", 0.2423, 0.287, 0.4163], ["H", "2i", 0.2845, 0.7975, 0.4054], ["Se", "2i", 0.0479, 0.5431, 0.1538], ["Se", "2i", 0.4515, 0.9539, 0.8468]], "relaxed_in": "r²SCAN", "starting_structure": "a measured one from the Crystallography Open Database"}, "values": {"bulk_modulus_GPa": 17.0, "shear_modulus_GPa": 8.2, "young_modulus_GPa": 21.3, "poisson_ratio": 0.29, "elastically_stable": true, "elastic_constants_GPa": {"C11": 30.6, "C12": 9.0, "C13": 6.8, "C22": 20.9, "C23": 12.5, "C33": 57.1, "C44": 7.6, "C55": 4.7, "C66": 8.7, "C14": -1.5, "C15": -0.5, "C16": 0.1, "C24": 1.0, "C25": 1.1, "C26": -0.1, "C34": 6.0, "C35": 4.0, "C36": 2.4, "C45": 0.9, "C46": 0.9, "C56": -1.2}, "density_g_per_cm3": 4.84, "hydrostatic_bulk_modulus_GPa": 15.6, "bulk_modulus_bounds_GPa": [15.6, 18.4], "shear_modulus_bounds_GPa": [6.9, 9.6], "universal_anisotropy_index": 2.1, "bulk_over_shear_modulus": 2.06, "young_moduli_along_x_y_z_GPa": [25.9, 16.2, 42.9], "linear_compressibilities_along_x_y_z_per_TPa": [19.9, 34.7, 9.28], "longitudinal_sound_speed_km_per_s": 2.4, "transverse_sound_speed_km_per_s": 1.3, "mean_sound_speed_km_per_s": 1.46, "debye_temperature_K": 173, "minimum_lattice_thermal_conductivity_W_per_m_K": 0.44}, "ground_state": {"method": "r²SCAN", "program": "dft", "energy_above_hull_meV_per_atom": 188, "magnetic_order": "none"}, "notes_on_the_results": {"notes": ["The crystal is so anisotropic that its polycrystal's shear modulus, and what follows from that, is only a rough guide."]}, "run_times": {"this_property": ["r²SCAN relaxation in a fixed cell for the elastic constants, 13 runs (28 atoms, 48 k-points): from 12 s (1 step) to 38 s (6 steps) on 16 vCPUs (AMD EPYC), summing to 6.2 min."]}}